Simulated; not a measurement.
{"layers_of": "C6H6", "formula": "C6H6", "series": "Only the coverage changes.", "abbreviations": {"C6H6": "benzene, C6H6"}, "face": "Mo(110)", "about": "Part of a network of reactions for the thermal atomic layer deposition of Mo on itself. The slab was cut from the crystal at rev-vdW-DF2's lattice (a = 3.149 Å), and is 6.7 Å thick, with its lowest 50% of atoms held. In rev-vdW-DF2's tests of this slab with Cl, CO and an adatom, a finer k-mesh than the energies' moved an energy of adsorption by up to 0.03 eV (1.5%), a wider cell (where the site was the same) by 0.02 eV (0.8%), and more held layers by 0.02 eV (0.9%), where the percentages are of those energies' mean size. ", "method": "Plane-wave PAW DFT in our DFT code. rev-vdW-DF2 made the structures and vibrations, from starts that learned potentials proposed, and r²SCAN+rVV10, optB88-vdW and RPBE are single points on those structures. optB88-vdW is close kin to rev-vdW-DF2, so their agreement shows little. RPBE has no dispersion, so it binds large fragments too weakly, to the slab and to each other. A star marks what is adsorbed. Energies are electronic, with no zero-point energy unless they say so. PET-MAD ran with D3 dispersion. The slab is Mo100, with its lowest 50 atoms held, in a cell of 1.75 nm² by 25 Å, with a dipole correction. Its k-mesh is 2×2 shifted for structures and 3×3 for energies, which are extrapolated from a Gaussian smearing of 0.2 eV. Each energy had a search for lower electronic states. rev-vdW-DF2's also tested for a magnet, and the other methods have spin only where it found one. Each layer is the lowest that was found with every copy whole and touching the slab, and with no atom of the slab over about 1.8 Å from its site. It has to repeat with the cell, so an order that doesn't fit is missed. Copies may not come within bonding distance, of about 1.25 single bonds, except by metal, Si or B atoms, or as bare P. Nothing here tests a layer against breaking up, or against a compound of the film. The cell holds only a few copies, and some counts can't pack evenly in it. So where the binding jumps, and by how much, depends on the cell as well as on the ligand. ", "known_errors": ["Against 9 binding energies of H, O and small molecules on Ru, Rh and Ir, derived from measurements, the mean absolute error was 0.33 eV (29% of the mean size) in rev-vdW-DF2, 0.49 (43%) in r²SCAN+rVV10, 0.33 (29%) in optB88-vdW and 0.29 (25%) in RPBE. In rev-vdW-DF2, all of them were too strong. RPBE's error is mostly that of NH₃ and two alkanes, which it binds too weakly or not at all. In rev-vdW-DF2, 7 differences between them of over 0.2 eV (0.61 on average) were 25% off, and 100% had the right sign. So rev-vdW-DF2 missed our pass mark (0.2 eV and 25%, with differences under 50% off and 85% right in sign). Trends between faces are barely tested. No measured case had a halogen, a precursor or a large ligand, or was on Mo or a compound.", "Against the 7 densest layers seen in vacuum on Ru and Rh, the mean absolute error was 0.10 of a layer (17% of the mean size) in rev-vdW-DF2, 0.14 (23%) in r²SCAN+rVV10, 0.10 (17%) in optB88-vdW and 0.08 (14%) in RPBE. Ours end where one more molecule binds by under 30 kT, partly at assumed temperatures, and Cl's and Br's were 56% and 31% too dense in rev-vdW-DF2, though slow sticking may limit the measured ones. Against 2 measured falls of binding with coverage on Ru, the mean absolute error was 0.18 eV (41% of the mean size) in rev-vdW-DF2, 0.15 (34%) in r²SCAN+rVV10, 0.18 (40%) in optB88-vdW and 0.07 (16%) in RPBE. So rev-vdW-DF2 met our pass mark (20% in the layers, and 0.2 eV and 50% in the falls). No measured case was of a large ligand, or on Mo or a compound.", "For 42 random fragments and faces, a search twice as long from another seed differed by 0.010 eV a copy on average over 216 counts (4% of their mean change with coverage), and 0.24 at worst, where no atom of the slab had moved by over 0.8 Å. Where one had, it was 0.037 eV a copy on average over 69 counts (11% of their mean change with coverage), and 0.23 at worst.", "In 54 random cases with no spin in the narrower cells, VASP's r²SCAN+rVV10 gave the changes in a copy's mean energy with coverage within 0.011 eV of this program's on average (2.4% of their mean size), and 0.05 eV at worst."], "search": "At each count the learned potential PET-MAD began 80 to 96 relaxations, of ordered and random arrangements and of changes to the lowest. Another learned potential also ranked the lowest, with short anneals. DFT relaxed up to 5 of each count, and a lower one may exist.", "reaction": "C6H6(g) → C6H6*", "how_to_read": "A further copy's energy is the mean for those added since the row before. Structures have z from the clean slab's highest atom, and leave out H. Distances between copies leave out H.", "clean_face_in_rev-vdW-DF2": {"sides_Å": [[13.63, 0.0], [-4.54, 12.85]], "repeats_of_its_smallest_cell": 25, "work_function_eV": 4.84, "highest_atoms_Å": "Mo 0.00 0.00 -2.14; Mo -0.91 2.57 -2.14; Mo -1.82 5.14 -2.14; Mo -2.73 7.71 -2.14; Mo -3.64 10.28 -2.14; Mo 2.73 0.00 -2.14; Mo 1.82 2.57 -2.14; Mo 0.91 5.14 -2.14; Mo 0.00 7.71 -2.14; Mo -0.91 10.28 -2.14; Mo 5.45 0.00 -2.14; Mo 4.54 2.57 -2.14; Mo 3.64 5.14 -2.14; Mo 2.73 7.71 -2.14; Mo 1.82 10.28 -2.14; Mo 8.18 0.00 -2.14; Mo 7.27 2.57 -2.14; Mo 6.36 5.14 -2.14; Mo 5.45 7.71 -2.14; Mo 4.54 10.28 -2.14; Mo 10.91 0.00 -2.14; Mo 10.00 2.57 -2.14; Mo 9.09 5.14 -2.14; Mo 8.18 7.71 -2.14; Mo 7.27 10.28 -2.14; Mo 0.91 1.29 0.00; Mo 0.00 3.86 0.00; Mo -0.91 6.43 0.00; Mo -1.82 9.00 0.00; Mo -2.73 11.57 0.00; Mo 3.64 1.29 0.00; Mo 2.73 3.86 0.00; Mo 1.82 6.43 0.00; Mo 0.91 9.00 0.00; Mo 0.00 11.57 0.00; Mo 6.36 1.29 0.00; Mo 5.45 3.86 0.00; Mo 4.54 6.43 0.00; Mo 3.64 9.00 0.00; Mo 2.73 11.57 0.00; Mo 9.09 1.29 0.00; Mo 8.18 3.86 0.00; Mo 7.27 6.43 0.00; Mo 6.36 9.00 0.00; Mo 5.45 11.57 0.00; Mo 11.82 1.29 0.00; Mo 10.91 3.86 0.00; Mo 10.00 6.43 0.00; Mo 9.09 9.00 0.00; Mo 8.18 11.57 0.00"}, "layers": [{"copies": 1, "per_nm²": 0.6, "each_further_copy_eV": {"rev-vdW-DF2": -2.59, "r²SCAN+rVV10": -2.87, "optB88-vdW": -2.4, "RPBE": -1.01, "range": "1.86 eV, 84% of their mean size (0.47 eV without RPBE)", "signs": "agree"}, "in_rev-vdW-DF2": {"copies_by_their_bonds": {"C to 1 Mo (×3); C to 2 Mo (×2); C to 3 Mo": 1}, "bonds_to_the_slab_Å": {"C–Mo": "2.21 to 2.67"}, "mean_bader_charge_e": -0.87, "work_function_eV": 4.39, "largest_move_of_a_slab_atom_Å": 0.15, "structure_Å": "C 9.70 13.96 2.28; C 10.86 13.13 2.29; C 10.74 11.68 2.34; C 9.42 11.09 2.28; C 8.24 11.90 2.27; C 8.40 13.33 2.02"}}, {"copies": 2, "per_nm²": 1.1, "each_further_copy_eV": {"rev-vdW-DF2": -2.51, "r²SCAN+rVV10": -2.79, "optB88-vdW": -2.33, "RPBE": -0.92, "range": "1.87 eV, 87% of their mean size (0.46 eV without RPBE)", "signs": "agree"}, "mean_of_all_copies_eV": {"rev-vdW-DF2": -2.55, "r²SCAN+rVV10": -2.83, "optB88-vdW": -2.37, "RPBE": -0.97}, "in_rev-vdW-DF2": {"copies_by_their_bonds": {"C to 1 Mo (×3); C to 2 Mo (×2); C to 3 Mo": 2}, "bonds_to_the_slab_Å": {"C–Mo": "2.21 to 2.67"}, "to_the_nearest_other_copy_Å": "5.41", "mean_bader_charge_e": -0.92, "work_function_eV": 4.02, "largest_move_of_a_slab_atom_Å": 0.15, "structure_Å": "C 6.58 10.76 2.02; C 6.41 9.33 2.27; C 7.59 8.51 2.27; C 8.91 9.09 2.34; C 9.03 10.54 2.28; C 7.88 11.38 2.28; C 3.69 1.63 2.27; C 4.86 0.81 2.28; C 6.19 1.39 2.34; C 6.31 2.84 2.29; C 5.15 3.68 2.28; C 3.85 3.05 2.01"}}, {"copies": 3, "per_nm²": 1.7, "each_further_copy_eV": {"rev-vdW-DF2": -2.38, "r²SCAN+rVV10": -2.64, "optB88-vdW": -2.21, "RPBE": -0.72, "range": "1.92 eV, 97% of their mean size (0.43 eV without RPBE)", "signs": "agree"}, "mean_of_all_copies_eV": {"rev-vdW-DF2": -2.5, "r²SCAN+rVV10": -2.77, "optB88-vdW": -2.31, "RPBE": -0.89}, "in_rev-vdW-DF2": {"copies_by_their_bonds": {"C to 1 Mo (×3); C to 2 Mo (×2); C to 3 Mo": 3}, "bonds_to_the_slab_Å": {"C–Mo": "2.20 to 2.67"}, "to_the_nearest_other_copy_Å": "4.16 to 4.17", "mean_bader_charge_e": -0.98, "work_function_eV": 3.73, "largest_move_of_a_slab_atom_Å": 0.16, "structure_Å": "C 6.60 10.79 2.02; C 6.44 9.36 2.28; C 7.62 8.54 2.29; C 8.95 9.13 2.34; C 9.06 10.58 2.27; C 7.90 11.42 2.28; C 3.71 1.67 2.28; C 4.89 0.86 2.30; C 6.22 1.45 2.34; C 6.33 2.90 2.25; C 5.17 3.73 2.27; C 3.88 3.10 2.01; C -2.55 5.58 2.02; C -2.70 4.15 2.28; C -1.52 3.33 2.25; C -0.20 3.93 2.35; C -0.09 5.38 2.31; C -1.26 6.21 2.28"}}, {"copies": 4, "per_nm²": 2.3, "each_further_copy_eV": {"rev-vdW-DF2": -2.27, "r²SCAN+rVV10": -2.52, "optB88-vdW": -2.12, "RPBE": -0.33, "range": "2.19 eV, 121% of their mean size (0.40 eV without RPBE)", "signs": "agree"}, "mean_of_all_copies_eV": {"rev-vdW-DF2": -2.44, "r²SCAN+rVV10": -2.71, "optB88-vdW": -2.27, "RPBE": -0.75}, "in_rev-vdW-DF2": {"copies_by_their_bonds": {"C to 1 Mo (×3); C to 2 Mo (×2); C to 3 Mo": 2, "C to 1 Mo (×4); C to 2 Mo (×2)": 2}, "bonds_to_the_slab_Å": {"C–Mo": "2.19 to 2.66"}, "to_the_nearest_other_copy_Å": "3.34 to 3.96", "mean_bader_charge_e": -1.04, "work_function_eV": 3.6, "largest_move_of_a_slab_atom_Å": 0.16, "structure_Å": "C 0.25 5.65 2.04; C 1.54 6.28 2.29; C 2.71 5.45 2.26; C 2.61 4.00 2.34; C 1.28 3.41 2.28; C 0.09 4.21 2.29; C 6.82 13.90 2.26; C 7.98 13.05 2.28; C 7.88 11.60 2.33; C 6.55 11.00 2.23; C 5.38 11.82 2.28; C 5.53 13.24 2.02; C -1.35 9.27 2.26; C -2.51 10.12 2.29; C -2.41 11.57 2.32; C -1.08 12.16 2.22; C 0.10 11.34 2.28; C -0.06 9.92 2.02; C 9.77 4.66 2.04; C 9.92 6.09 2.29; C 8.73 6.90 2.27; C 7.41 6.31 2.34; C 7.30 4.85 2.27; C 8.47 4.02 2.30"}}, {"copies": 5, "per_nm²": 2.9, "each_further_copy_eV": {"rev-vdW-DF2": 0.26, "r²SCAN+rVV10": -0.11, "optB88-vdW": 0.61, "RPBE": 3.0, "range": "3.11 eV, 313% of their mean size (0.72 eV without RPBE)", "signs": "differ"}, "mean_of_all_copies_eV": {"rev-vdW-DF2": -1.9, "r²SCAN+rVV10": -2.19, "optB88-vdW": -1.69, "RPBE": 0.0}, "in_rev-vdW-DF2": {"copies_by_their_bonds": {"C to 1 Mo (×3); C to 2 Mo (×3)": 2, "C to 1 Mo (×4); C to 2 Mo; C to 3 Mo": 2, "C to 1 Mo (×2); C to 2 Mo (×4)": 1}, "bonds_to_the_slab_Å": {"C–Mo": "2.14 to 2.68"}, "to_the_nearest_other_copy_Å": "2.92 to 3.11", "mean_bader_charge_e": -1.08, "work_function_eV": 3.51, "largest_move_of_a_slab_atom_Å": 0.14, "structure_Å": "C 1.28 3.20 2.08; C 0.94 1.79 2.24; C 2.02 0.85 2.22; C 3.42 1.25 2.27; C 3.69 2.67 2.15; C 2.64 3.62 2.30; C 8.71 -0.64 2.09; C 7.35 -1.06 2.30; C 6.30 -0.11 2.14; C 6.58 1.31 2.27; C 7.98 1.71 2.22; C 9.05 0.77 2.24; C 12.39 5.51 2.23; C 11.35 6.54 2.15; C 9.93 6.20 2.22; C 9.60 4.79 2.01; C 10.57 3.78 2.29; C 11.94 4.11 2.27; C 1.99 6.47 2.29; C 1.28 7.70 2.17; C 2.02 8.94 2.13; C 3.46 8.95 2.30; C 4.17 7.72 2.18; C 3.43 6.48 2.13; C 9.15 9.22 2.22; C 9.49 10.63 2.00; C 8.51 11.64 2.29; C 7.14 11.31 2.27; C 6.70 9.91 2.23; C 7.73 8.88 2.15"}}, {"copies": 6, "per_nm²": 3.4, "each_further_copy_eV": {"rev-vdW-DF2": 1.2, "r²SCAN+rVV10": 1.18, "optB88-vdW": 1.17, "RPBE": 2.7, "range": "1.53 eV, 98% of their mean size (0.03 eV without RPBE)", "signs": "agree"}, "mean_of_all_copies_eV": {"rev-vdW-DF2": -1.38, "r²SCAN+rVV10": -1.63, "optB88-vdW": -1.21, "RPBE": 0.45}, "in_rev-vdW-DF2": {"copies_by_their_bonds": {"C to 1 Mo (×4); C to 2 Mo (×2)": 2, "C to 1 Mo (×2); C to 3 Mo; H to 1 Mo": 1, "C to 1 Mo (×4); C to 2 Mo; C to 3 Mo": 1, "C to 1 Mo (×2); C to 2 Mo (×4)": 1, "C to 1 Mo (×2); C to 3 Mo; H to 1 Mo (×2)": 1}, "bonds_to_the_slab_Å": {"C–Mo": "2.16 to 2.65", "H–Mo": "1.96 to 2.10"}, "to_the_nearest_other_copy_Å": "2.92 to 3.12", "mean_bader_charge_e": -0.95, "work_function_eV": 3.41, "largest_move_of_a_slab_atom_Å": 0.2, "structure_Å": "C 8.88 0.85 2.47; C 7.61 0.39 1.88; C 6.47 1.11 2.44; C 6.56 1.92 3.58; C 7.77 2.10 4.25; C 8.92 1.56 3.67; C 1.04 3.00 1.90; C 0.85 1.61 2.30; C 2.02 0.85 2.46; C 3.35 1.40 2.37; C 3.50 2.84 2.12; C 2.31 3.65 2.19; C 1.81 6.56 2.29; C 1.25 7.86 2.11; C 2.10 9.04 2.12; C 3.51 8.90 2.31; C 4.09 7.59 2.17; C 3.24 6.42 2.16; C 9.29 4.21 2.00; C 8.89 5.64 2.00; C 9.91 6.63 2.28; C 11.30 6.21 2.09; C 11.65 4.82 2.34; C 10.63 3.85 2.41; C 8.77 10.16 2.11; C 8.45 11.55 2.30; C 7.10 12.00 2.28; C 6.01 11.05 2.30; C 6.34 9.64 2.25; C 7.70 9.17 2.12; C -0.38 11.31 2.30; C 0.12 11.03 3.57; C -0.35 9.92 4.29; C -1.26 9.06 3.67; C -1.79 9.33 2.41; C -1.57 10.63 1.76"}}], "denser_layers": "The search stopped once further copies bound over 3.5 eV more weakly than a lone one on PET-MAD. Beyond 5 in the cell further copies are unbound against C6H6(g) in every method, so those rows are forced packings. A real layer may saturate well before that.", "lower_structures": ["In rev-vdW-DF2, with 6 in the cell, a start in which a copy rose out of contact with the slab ended 1.40 eV a cell lower, so that layer is at best metastable."], "whether_the_methods_agree_on_further_copies": {"margin_eV": 0.05, "on_each_member's_sign": {"agree": 5, "disagree": 1}, "on_each_pair's_order": {"agree": 14, "disagree": 1}}, "run_times": ["a search for a fragment's layers with the learned potential PET-MAD (172 atoms): 2,164 s on 16 vCPUs (Intel Xeon).", "anneals by molecular dynamics, and relaxations with a learned potential, and not DFT, 6 runs (112 to 172 atoms): 77 to 124 s each on one shared H100.", "relaxations with a learned potential, and not DFT, 6 runs (112 to 172 atoms): 2 to 5 s each on one shared H100.", "rev-vdW-DF2 relaxation of a slab in our DFT code, 26 runs (100 to 172 atoms): 105 to 974 s each on 16 vCPUs (AMD EPYC).", "rev-vdW-DF2 single point on a slab in our DFT code, with a search for lower electronic states, 7 runs (100 to 160 atoms): 64 to 610 s each on 16 vCPUs (AMD EPYC).", "r²SCAN+rVV10 single point on a slab in our DFT code, with a search for lower electronic states, 7 runs (100 to 172 atoms): 245 to 375 s each on 16 vCPUs (AMD EPYC).", "optB88-vdW single point on a slab in our DFT code, with a search for lower electronic states, 7 runs (100 to 172 atoms): 78 to 128 s each on 16 vCPUs (AMD EPYC).", "RPBE single point on a slab in our DFT code, with a search for lower electronic states, 7 runs (100 to 172 atoms): 63 to 113 s each on 16 vCPUs (AMD EPYC).", "a run of our DFT code that needed more memory (172 atoms): 288 s on 16 vCPUs (AMD EPYC).", "rev-vdW-DF2 single point on a slab in our DFT code, with a search for lower electronic states (172 atoms): 236 s on 32 vCPUs (AMD EPYC)."]}